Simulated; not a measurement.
{"formula": "Mg2CuGa", "space_group": "P2_1/m", "property": "relaxed structure and formation energy", "method": {"name": "r²SCAN", "program": "dft", "known_error": "On alloys and other crystals with few anions or none in our tests, it missed measured formation enthalpies by 0.05 eV per atom and volumes by 1.5% on average. Its competing phases and elements may have used any of our builds. Put on one zero, their energies agreed within 0.13 meV per atom in nine of ten, but about one magnetic run in fifty ended in another state."}, "notes": ["A learned potential took the relaxation's first steps, and DFT finished it. No distortion of lower symmetry was looked for, except any that an order of spins or orbitals brings, so the crystal may be unstable against one.", "The hull is built from a list of measured and predicted phases of these elements, in the same method. Most of those were relaxed by a learned potential and then loosely by DFT, which in a few left the potential's cell as it was.", "In our tests the cohesive energies of 22 transition metals missed by 0.4 eV per atom on average, and a compound carries its elements' errors in proportion.", "The states at the Fermi level are averaged over about 0.1 eV.", "A label such as Mg1 counts that element's sites, in the structure's order.", "The formation energy is relative to hcp Mg, fcc Cu and α-Ga.", "Our list of phases has no other structure of this formula, so none was compared."], "structure": {"cell": {"a": 5.375, "b": 4.232, "c": 6.406, "beta": 108.75}, "sites": [["Mg", "2e", 0.1387, 0.25, 0.411], ["Mg", "2e", 0.2251, 0.25, 0.9259], ["Cu", "2e", 0.6124, 0.25, 0.3279], ["Ga", "2e", 0.6445, 0.25, 0.7504]], "relaxed_in": "r²SCAN", "before_relaxation": {"source": "a calculated one from the Alexandria database", "space_group": "P2_1/m", "cell": {"a": 5.405, "b": 4.315, "c": 6.332, "beta": 107.28}, "sites": [["Mg", "2e", 0.1422, 0.25, 0.4144], ["Mg", "2e", 0.2162, 0.25, 0.9261], ["Cu", "2e", 0.6153, 0.25, 0.3196], ["Ga", "2e", 0.6473, 0.25, 0.755]]}}, "values": {"formation_energy_eV_per_atom": -0.151, "energy_above_hull_meV_per_atom": 45, "cohesive_energy_eV_per_atom": 2.69, "band_gap_eV": 0.0, "states_at_fermi_level_per_eV_per_atom": 0.3, "unenhanced_sommerfeld_coefficient_mJ_per_K2_per_mol_of_atoms": 0.7, "density_g_per_cm3": 4.38, "volume_Å3_per_atom": 17.25, "magnetic_order": "none", "dimensions_of_bonding": 3, "is_polar": false, "nearest_neighbours_Å": {"Cu–Ga": 2.49, "Mg–Cu": 2.7}, "neighbours": {"Mg1": "4 Cu (1 at 2.70 and 3 at 2.76 Å), 3 Ga (2 at 2.77 and 1 at 2.88 Å) and 6 Mg at 3.02 to 3.29 Å", "Mg2": "3 Cu (1 at 2.74 and 2 at 2.97 Å), 4 Ga (1 at 2.82, 2 at 2.89 and 1 at 2.96 Å) and 4 Mg (1 at 3.18, 2 at 3.20 and 1 at 3.29 Å)", "Cu": "3 Ga (2 at 2.49 and 1 at 2.66 Å) and 7 Mg at 2.70 to 2.97 Å", "Ga": "3 Cu (2 at 2.49 and 1 at 2.66 Å) and 7 Mg at 2.77 to 2.96 Å"}, "shortest_distances_of_other_pairs_Å": {"Cu–Cu": 3.54, "Ga–Ga": 3.74}, "lowest_mixture_of_other_formulas": [{"formula": "Mg2Ga", "space_group": "P-62c", "share_of_atoms": 0.5, "formation_energy_eV_per_atom": -0.154, "structure_is_from": "the Materials Project"}, {"formula": "Mg2Cu3Ga", "space_group": "P6_3/mmc", "share_of_atoms": 0.5, "formation_energy_eV_per_atom": -0.238, "structure_is_from": "Alexandria"}], "energy_above_that_mixture_meV_per_atom": 45}, "notes_on_the_results": {"notes": ["No moments survive from a start with parallel spins."]}, "run_times": {"relaxation_and_ground_state": ["The learned potential PET-MAD, first guess at the structure, which DFT may not use (8 atoms): 12 s on 4 vCPUs (AMD EPYC).", "r²SCAN single point, 3 runs (8 atoms): from 11 s (72 k-points, spin-polarised) to 26 s (240 k-points, spin-polarised, light settings) on 4 vCPUs, summing to 54 s.", "r²SCAN single point (8 atoms, 616 k-points): 10 s on 16 vCPUs (AMD EPYC).", "r²SCAN relaxation, 2 runs (8 atoms): 12 s (294 k-points, 5 steps) and 15 s (616 k-points, 4 steps) on 16 vCPUs (AMD EPYC).", "r²SCAN single point with band energies (8 atoms, 336 k-points, bands at 458 k-points): 12 s on 16 vCPUs (AMD EPYC).", "Together these used 17 vCPU-minutes."]}}